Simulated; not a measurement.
{"formula": "Rh2Ir3S8", "space_group": "C2/m", "property": "optical response and colour of a metal", "method": {"name": "r²SCAN", "program": "dft", "known_error": "In our tests on 21 metals, its reflectance near 633 nm missed the measured one by 4 percentage points in the median, but by 19 to 28 in copper, TiN and AuAl₂, and in an earlier test by 38 in VN."}, "notes": ["The spectrum is that of independent particles, without local fields or spin–orbit coupling. The free electrons' damping isn't calculated, but taken as 0.1 eV. The transitions between bands are smeared by 0.1 eV, and their lifetimes, which would smooth peaks and dips, are left out.", "A reflectance is a flat surface's at normal incidence, and the colour is that of its mirror reflection in daylight. They and ε are means over polarisations. The film is free-standing and has that mean ε, and the sunlight is AM1.5G. The sphere is far smaller than the wavelength, and a value for a range is a mean over photon energy.", "The lowest plasmon is taken as the first energy at which ε₁ rises through zero with an ε₂ under 2, or under 5 if that zero is sharp. The strongest peak of energy loss can lie far higher. Over 8 eV ε₁ often grazes zero, so the plasmon can be many eV wide, and another zero could have counted. Its energy hasn't been tested against measurement."], "structure": {"cell": {"a": 10.433, "b": 6.999, "c": 6.076, "beta": 94.63}, "sites": [["Rh", "4i", 0.2815, 0, 0.951], ["Ir", "2a", 0, 0, 0], ["Ir", "4h", 0, 0.2531, 0.5], ["S", "4i", 0.1175, 0, 0.348], ["S", "4i", 0.3747, 0, 0.6242], ["S", "8j", 0.1254, 0.237, 0.8446]], "relaxed_in": "r²SCAN", "starting_structure": "a calculated one from the Alexandria database"}, "values": {"unscreened_plasma_energy_of_free_electrons_eV": 1.61, "least_unscreened_plasma_energy_over_polarisations_eV": 1.2, "polarisation_of_plasmon_and_onset": "in the direction in which the crystal conducts best", "lowest_plasmon_eV": 22.77, "interband_onset_eV": null, "reflectance_percent": {"450 nm": 42, "550 nm": 42, "633 nm": 42, "650 nm": 43}, "permittivity_at_633_nm": {"ε1": 8.7, "ε2": 13}, "interband_ε2": {"0.5 eV": 22, "0.75 eV": 16, "1 eV": 17, "1.25 eV": 16, "1.5 eV": 17, "2 eV": 13, "3 eV": 15, "5 eV": 7.0}, "colour_CIELAB": {"L*": 71, "a*": 1, "b*": -1, "C*": 2}, "sunlight_absorbed_by_an_opaque_piece_percent": 56, "daylight_through_a_10_nm_film_percent": 32, "width_of_hyperbolic_range_eV": 0.0, "absorption_of_a_small_sphere_in_water_um2_per_um3": {"400 to 700 nm": 11, "700 to 1350 nm": 4.5}, "mean_interband_ε2_from_800_to_2500_nm": 17}, "ground_state": {"method": "r²SCAN", "program": "dft", "energy_above_hull_meV_per_atom": 93, "magnetic_order": "none"}, "notes_on_the_results": {"notes": ["The free electrons' plasma energy is 1.61 eV (1.8 at 6° from a, 1.7 along b and 1.2 nearly perpendicular to the ab plane). The plasmon is given for light polarised in the direction in which the crystal conducts best. That polarisation's ε₁ first rises through zero at 0.33 eV, but with an ε₂ of 25 that is too damped to count as a plasmon. The lowest zero that is sharp, or has little loss, is the plasmon at 22.77 eV.", "Up to 8 eV, the mean ε₂ of the transitions between bands has a local peak of 15 at 3.0 eV. For light polarised in the direction in which the crystal conducts best, the ε₂ of the transitions between bands is already over 1 at 0.3 eV, the lowest energy that is looked at, so no onset is given. A clear window, in which it stays under 1 just above the plasmon, is looked for only where the plasmon lies under 5 eV.", "At 633 nm, depending on the polarisation, the reflectance runs from 40 to 47%, a contrast of 7 points.", "The absorption of a small sphere of it in water has no strong, clear peak between 0.5 and 5 eV, but rises to 61 μm² per μm³ by 5 eV. The sphere's plasmon needs ε₁ near −3.5 and a small ε₂.", "From 4.33 eV to 5.46 eV, ε₁ is negative for one polarisation and positive for another, and that is the widest of several such stretches. But to count as hyperbolic it has to be larger in size than ε₂ in both, and no such range is 0.05 eV wide. Within that stretch it comes nearest at 5.05 eV, where ε is −1.4 + 7.3i perpendicular to the ab plane and 1.2 + 6.0i along a."]}, "run_times": {"this_property": ["r²SCAN single point with independent-particle optics (13 atoms, 320 k-points, 158 bands, k·p interpolation between the k-points): 45 s on 16 vCPUs (AMD EPYC)."]}}